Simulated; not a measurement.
{"material": "amorphous Zn₄₄Ga₂₈Sn₂₈ oxide", "family": "amorphous oxide semiconductors", "design": {"base": "Zn", "second": "Ga", "second_percent": 28, "third": "Sn", "third_percent": 28, "fourth": null, "fourth_percent": 0}, "nominal_atomic_percent": {"Ga": 11.57, "O": 58.68, "Sn": 11.57, "Zn": 18.18}, "method": "One cell of this glass, which learned potentials quenched from the melt and DFT then relaxed. One cell's values scatter about the glass's. Springs kept the hot anions from pairing. So fast a quench leaves more disorder than a real glass has, and the composition may really crystallise or unmix. VASP then calculated the cells in r²SCAN+rVV10 at one k-point, without spin. A cell counts as relaxed if no force is over 0.15 eV/Å. A learned potential proposes how the ions follow a strain or a field, and directions in which it slides are pinned. That can leave one cell's modulus a fifth too high. The moduli are Voigt's averages, an upper bound. Neighbours are counted within 1.32 times the cation's usual distance to its three nearest anions, and their means are over the cations. The mean bond length averages each kind of bond's median. The formation energy is from the elements' crystals and molecules, whose runs had their own cutoff and k-meshes, with no correction. The electrons' responses are plain r²SCAN's. The spectrum is of independent electrons on a finer mesh, with the empty bands raised by HSE06's shift. Tauc's line is fitted where α is 30,000 to 200,000 per cm, and no gap is given where it ends well below the cells' lowest transitions. The index is at 633 nm, from ε∞ in a finite field, with that spectrum's dispersion.", "check_against_measurements": {"summary": "Against measurements on dense films and bulk glasses of oxides and oxynitrides, this method's mean error, and its root-mean-square error in a change, were: density 1% low and 5% (45 cases); Young's modulus 18% low and 21% (29 cases); index 1% high and 3% (34 cases); dielectric constant κ 3% low and 37% (76 cases); Tauc gap 13% low and 23% (31 cases, and 1 with no value). Over amorphous materials of all sorts, they were 1% high and 2% for 50 bond lengths, and 1% high and 13% for 53 coordination numbers. No formation energy or thermal conductivity was compared.", "properties": {"density": {"bar": "met", "least_change_taken_as_resolved": "12%"}, "Young's modulus": {"bar": "missed, with an error in a change of 21% (23% among films), against a bar of 11% and 64% for predicting no change", "least_change_taken_as_resolved": "26%"}, "refractive index": {"bar": "missed, with an error in a change of 4.1% among films, against a bar of 3.5% and 19% for predicting no change", "least_change_taken_as_resolved": "7%"}, "dielectric constant κ": {"bar": "missed, with an error in a change of 37% (45% among films), against a bar of 15% and 90% for predicting no change", "least_change_taken_as_resolved": "57%"}, "mean bond length": {"bar": "missed, with an error in a change of 2.7% among films, against a bar of 2% and 22% for predicting no change", "least_change_taken_as_resolved": "4%"}, "mean coordination number": {"bar": "missed, with an error in a change of 13% (15% among films), against a bar of 10% and 69% for predicting no change", "least_change_taken_as_resolved": "17%"}}}, "atoms_in_the_cell": {"Ga": 12, "O": 61, "Sn": 12, "Zn": 19}, "density_g_per_cm3": 5.82, "youngs_modulus_gpa": 109.426, "mean_coordination": 4.907, "mean_bond_length_angstrom": 2.001, "formation_energy_ev_per_atom": -1.758, "bulk_modulus_gpa": 109.286, "shear_modulus_gpa": 41.041, "failures": [], "structure_from_the_learned_potential": {"cubic_cell_side_angstrom": 10.872, "positions_angstrom": {"Ga": [[1.626, 1.99, 8.411], [4.19, 8.486, 10.56], [5.897, 2.79, 1.654], [0.933, 9.135, 10.784], [8.265, 8.539, 4.217], [0.855, 1.317, 0.727], [6.153, 4.87, 5.564], [10.358, 0.944, 6.779], [5.006, 2.561, 7.848], [2.142, 7.496, 8.088], [9.051, 5.756, 4.852], [7.282, 5.111, 10.589]], "O": [[7.698, 2.256, 2.078], [1.742, 3.219, 6.949], [2.759, 9.119, 7.466], [4.121, 3.819, 1.354], [2.735, 5.76, 7.543], [6.299, 1.237, 8.363], [10.122, 8.616, 0.56], [0.184, 5.943, 0.398], [0.81, 7.59, 2.721], [1.857, 10.263, 3.475], [10.625, 0.327, 1.856], [7.255, 9.68, 8.972], [5.567, 9.674, 6.813], [0.175, 9.593, 5.383], [5.081, 6.345, 6.519], [10.671, 1.836, 8.405], [1.68, 5.347, 4.98], [9.873, 4.522, 5.933], [5.917, 8.061, 0.233], [2.584, 8.795, 0.681], [5.529, 1.802, 0.126], [2.297, 2.259, 3.743], [8.907, 7.449, 8.323], [2.798, 7.997, 4.716], [1.857, 3.001, 9.965], [1.456, 0.656, 6.691], [9.544, 10.329, 7.58], [8.031, 3.578, 9.96], [4.356, 9.793, 2.733], [0.042, 5.008, 8.697], [8.454, 1.701, 6.891], [3.615, 0.163, 5.346], [6.28, 3.961, 7.25], [6.905, 10.337, 1.471], [10.319, 1.492, 4.958], [0.753, 0.003, 10.223], [0.866, 7.975, 9.355], [9.723, 7.442, 4.768], [8.477, 0.574, 10.599], [2.676, 1.311, 1.046], [10.621, 2.776, 0.724], [4.717, 4.918, 4.173], [8.104, 7.809, 2.431], [6.614, 4.637, 1.443], [4.427, 2.664, 6.069], [8.542, 6.446, 0.021], [7.304, 3.58, 4.575], [5.05, 1.969, 3.093], [0.644, 7.153, 6.829], [8.005, 8.937, 6.069], [4.509, 3.811, 9.211], [3.705, 7.258, 9.301], [3.491, 1.44, 8.556], [7.344, 6.226, 5.259], [6.789, 0.515, 5.006], [9.429, 5.321, 3.027], [4.602, 10.182, 9.96], [6.35, 6.068, 9.326], [6.318, 8.605, 4.124], [8.89, 10.148, 3.444], [4.336, 7.243, 2.232]], "Sn": [[10.767, 10.8, 3.77], [6.461, 0.101, 10.287], [2.716, 8.465, 2.691], [10.181, 6.671, 9.559], [3.65, 2.534, 10.627], [0.832, 5.035, 6.805], [2.141, 9.708, 5.686], [2.609, 1.965, 5.634], [7.412, 10.65, 7.07], [6.02, 8.576, 2.149], [4.638, 5.666, 8.399], [9.877, 6.907, 1.768]], "Zn": [[8.078, 4.049, 2.765], [9.839, 8.403, 6.822], [3.597, 3.538, 3.285], [5.246, 10.123, 4.822], [7.326, 7.818, 9.502], [5.88, 2.192, 4.855], [8.941, 2.868, 5.388], [9.888, 0.225, 9.334], [8.815, 2.362, 0.404], [3.406, 0.69, 2.763], [4.976, 5.5, 2.187], [0.412, 4.164, 10.496], [8.993, 10.086, 1.253], [7.426, 0.604, 3.136], [6.337, 7.835, 6.165], [4.185, 10.365, 8.06], [0.797, 7.079, 4.626], [3.445, 6.089, 5.331], [7.775, 2.94, 8.204]]}}, "structure_relaxed_by_dft": {"cubic_cell_side_angstrom": 10.852, "positions_angstrom": {"Ga": [[1.604, 1.947, 8.411], [4.178, 8.473, 10.55], [5.884, 2.784, 1.658], [0.923, 9.15, 10.76], [8.252, 8.52, 4.214], [0.869, 1.341, 0.714], [6.142, 4.864, 5.548], [10.326, 0.943, 6.764], [5.01, 2.556, 7.837], [2.135, 7.476, 8.081], [9.042, 5.735, 4.844], [7.27, 5.105, 10.562]], "O": [[7.691, 2.248, 2.078], [1.725, 3.199, 6.954], [2.762, 9.098, 7.457], [4.107, 3.809, 1.353], [2.72, 5.726, 7.551], [6.297, 1.229, 8.346], [10.098, 8.613, 0.558], [0.19, 5.945, 0.4], [0.812, 7.586, 2.716], [1.862, 10.247, 3.48], [10.64, 0.294, 1.824], [7.237, 9.659, 8.957], [5.555, 9.643, 6.801], [0.165, 9.571, 5.367], [5.067, 6.329, 6.511], [10.615, 1.859, 8.389], [1.696, 5.324, 4.969], [9.866, 4.497, 5.924], [5.906, 8.039, 0.241], [2.573, 8.789, 0.684], [5.53, 1.803, 0.118], [2.273, 2.247, 3.741], [8.885, 7.416, 8.29], [2.799, 7.982, 4.712], [1.835, 2.961, 9.974], [1.44, 0.646, 6.703], [9.53, 10.304, 7.575], [8.028, 3.574, 9.931], [4.352, 9.776, 2.741], [0.038, 5.0, 8.683], [8.431, 1.69, 6.847], [3.602, 0.166, 5.366], [6.284, 3.949, 7.232], [6.885, 10.319, 1.473], [10.324, 1.498, 4.934], [0.781, 0.035, 10.163], [0.849, 7.979, 9.332], [9.718, 7.425, 4.743], [8.457, 0.576, 10.58], [2.693, 1.297, 1.051], [10.597, 2.792, 0.76], [4.714, 4.91, 4.15], [8.082, 7.784, 2.427], [6.603, 4.631, 1.438], [4.409, 2.676, 6.061], [8.523, 6.447, 0.023], [7.293, 3.578, 4.554], [5.041, 1.956, 3.099], [0.649, 7.137, 6.806], [7.999, 8.927, 6.06], [4.502, 3.808, 9.205], [3.691, 7.24, 9.295], [3.491, 1.434, 8.546], [7.336, 6.224, 5.25], [6.767, 0.509, 5.004], [9.425, 5.308, 3.015], [4.591, 10.172, 9.952], [6.325, 6.064, 9.303], [6.301, 8.584, 4.128], [8.877, 10.136, 3.433], [4.317, 7.229, 2.232]], "Sn": [[10.754, 10.784, 3.747], [6.449, 0.1, 10.274], [2.708, 8.46, 2.689], [10.159, 6.665, 9.543], [3.651, 2.52, 10.604], [0.838, 5.014, 6.795], [2.128, 9.688, 5.689], [2.595, 1.964, 5.636], [7.394, 10.629, 7.057], [6.014, 8.556, 2.155], [4.615, 5.655, 8.386], [9.862, 6.902, 1.769]], "Zn": [[8.071, 4.045, 2.746], [9.824, 8.387, 6.811], [3.562, 3.539, 3.281], [5.221, 10.101, 4.813], [7.311, 7.803, 9.474], [5.869, 2.194, 4.859], [8.93, 2.848, 5.338], [9.866, 0.238, 9.32], [8.8, 2.365, 0.402], [3.411, 0.694, 2.764], [4.961, 5.489, 2.159], [0.405, 4.164, 10.479], [8.965, 10.078, 1.244], [7.401, 0.608, 3.137], [6.332, 7.814, 6.169], [4.182, 10.35, 8.043], [0.807, 7.061, 4.625], [3.459, 6.094, 5.291], [7.789, 2.938, 8.171]]}}, "run_times": ["melt and quench on the learned potential PET-MAD-S 1.6 (with VASP's single points, to correct its pressure), 6 runs (102 to 104 atoms): 2,495 to 3,695 s each on 16 vCPUs (AMD EPYC).", "r²SCAN+rVV10 relaxation in VASP, 6 runs (102 to 104 atoms): 659 to 2,874 s each on 16 vCPUs (AMD EPYC, Intel Xeon).", "r²SCAN response to a field in VASP, 4 runs (102 to 104 atoms): 2,445 to 3,841 s each on 16 vCPUs (AMD EPYC).", "r²SCAN+rVV10 force constants in VASP, 4 runs (102 to 104 atoms): 1,651 to 7,325 s each on 16 vCPUs (AMD EPYC, Intel Xeon).", "r²SCAN+rVV10 elastic constants in VASP, 6 runs (102 to 104 atoms): 1,917 to 3,858 s each on 16 vCPUs (AMD EPYC, Intel Xeon).", "HSE06 levels in VASP, 4 runs (102 to 104 atoms): 246 to 436 s each on 16 vCPUs (AMD EPYC).", "r²SCAN optical spectrum in VASP, 4 runs (102 to 104 atoms): 1,380 to 1,932 s each on 16 vCPUs (AMD EPYC, Intel Xeon)."]}